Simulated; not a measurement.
{"formula": "Mg8Sn3Ge", "space_group": "Pm-3m", "property": "relaxed structure and formation energy", "method": {"name": "r²SCAN", "program": "dft", "known_error": "On alloys and other crystals with few anions or none in our tests, it missed measured formation enthalpies by 0.05 eV per atom and volumes by 1.5% on average. Its competing phases and elements may have used any of our builds. Put on one zero, their energies agreed within 0.13 meV per atom in nine of ten, but about one magnetic run in fifty ended in another state."}, "notes": ["A learned potential took the relaxation's first steps, and DFT finished it. No distortion of lower symmetry was looked for, except any that an order of spins or orbitals brings, so the crystal may be unstable against one.", "The values with spin–orbit coupling rest on a further run, with no atom moved. All the others leave it out.", "The hull is built from a list of measured and predicted phases of these elements, in the same method. Most of those were relaxed by a learned potential and then loosely by DFT, which in a few left the potential's cell as it was.", "The formation energy is relative to hcp Mg, grey Sn and diamond Ge.", "Our list of phases has no other structure of this formula, so none was compared.", "Its two gaps alone don't show whether spin–orbit coupling has inverted the bands.", "With spin–orbit coupling a gap in r²SCAN is usually too narrow, unless the bands are inverted, so it needn't be nearer the real one than the gap without."], "caution": "Some of these results are doubtful; see the notes after them.", "values": {"formation_energy_eV_per_atom": -0.271, "energy_above_hull_meV_per_atom": 12, "cohesive_energy_eV_per_atom": 2.55, "band_gap_eV": 0.36, "gap_is_direct": true, "least_direct_gap_eV": 0.36, "density_g_per_cm3": 3.49, "volume_Å3_per_atom": 24.68, "magnetic_order": "none", "formation_energy_with_spin_orbit_eV_per_atom": -0.272, "band_gap_with_spin_orbit_eV": 0.22, "least_direct_gap_with_spin_orbit_eV": 0.22, "dimensions_of_bonding": 3, "is_polar": false, "nearest_neighbours_Å": {"Mg–Ge": 2.83, "Mg–Sn": 2.91}, "neighbours": {"Mg": "1 Ge at 2.83 Å, 3 Sn at 2.91 Å and 6 Mg (3 at 3.26 and 3 at 3.40 Å)", "Sn": "8 Mg at 2.91 Å [cube]", "Ge": "8 Mg at 2.83 Å [cube]"}, "lowest_mixture_of_other_formulas": [{"formula": "Mg2Sn", "space_group": "Fm-3m", "share_of_atoms": 0.75, "formation_energy_eV_per_atom": -0.26, "structure_is_from": "the Materials Project"}, {"formula": "Mg2Ge", "space_group": "Fm-3m", "share_of_atoms": 0.25, "formation_energy_eV_per_atom": -0.351, "structure_is_from": "the Materials Project"}], "energy_above_that_mixture_meV_per_atom": 12}, "structure": {"cell": {"a": 6.665}, "sites": [["Mg", "8g", 0.2449, 0.2449, 0.2449], ["Sn", "3c", 0, 0.5, 0.5], ["Ge", "1a", 0, 0, 0]], "relaxed_in": "r²SCAN", "before_relaxation": {"source": "a calculated one from the Alexandria database", "space_group": "Pm-3m", "cell": {"a": 6.712}, "sites": [["Mg", "8g", 0.2447, 0.2447, 0.2447], ["Sn", "3c", 0, 0.5, 0.5], ["Ge", "1a", 0, 0, 0]]}}, "notes_on_the_results": {"notes": ["With a gap as narrow as this crystal's, r²SCAN can put the wrong valley lowest, as it does in Ge.", "The relaxed crystal is itself among the listed phases, one from Alexandria.", "No moments survive from a start with parallel spins.", "The band gap is direct, at Γ.", "In r²SCAN, a gap as narrow as this crystal's is often half the real one, or less."]}, "run_times": {"relaxation_and_ground_state": ["The learned potential PET-MAD, first guess at the structure, which DFT may not use (12 atoms): 12 s on 4 vCPUs (AMD EPYC).", "r²SCAN single point, 5 runs (12 atoms): from 6 s (128 k-points) to 10 s (32 k-points, spin-polarised) on 4 vCPUs (AMD EPYC), summing to 36 s.", "r²SCAN relaxation (12 atoms, 54 k-points, 4 steps): 11 s on 4 vCPUs (AMD EPYC).", "r²SCAN single point with band energies, 3 runs (12 atoms, 5×5×5 k-mesh): from 8 s (bands at 36 k-points) to 9 s (bands at 2 k-points) on 4 vCPUs (AMD EPYC), summing to 26 s.", "r²SCAN+SOC single point with band energies, 2 runs (12 atoms, 54 k-points): 5 s (bands at 8 k-points) and 9 s (with a search for the band edges over many further k-points) on 16 vCPUs (AMD EPYC).", "Together these used 9.4 vCPU-minutes."]}}